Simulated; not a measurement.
{"formula": "CaSc2Pd4Ge4", "space_group": "Immm", "property": "optical response and colour of a metal", "method": {"name": "r²SCAN", "program": "dft", "known_error": "In our tests on 21 metals, its reflectance near 633 nm missed the measured one by 4 percentage points in the median, but by 19 to 28 in copper, TiN and AuAl₂, and in an earlier test by 38 in VN."}, "notes": ["The spectrum is that of independent particles, without local fields or spin–orbit coupling. The free electrons' damping isn't calculated, but taken as 0.1 eV. The transitions between bands are smeared by 0.1 eV, and their lifetimes, which would smooth peaks and dips, are left out.", "A reflectance is a flat surface's at normal incidence, and the colour is that of its mirror reflection in daylight. They and ε are means over polarisations. The film is free-standing and has that mean ε, and the sunlight is AM1.5G. The sphere is far smaller than the wavelength, and a value for a range is a mean over photon energy. The dip is the lowest clear local minimum from 390 to 750 nm, and its place is only rough.", "The lowest plasmon is taken as the first energy at which ε₁ rises through zero with an ε₂ under 2, or under 5 if that zero is sharp. The strongest peak of energy loss can lie far higher. Over 8 eV ε₁ often grazes zero, so the plasmon can be many eV wide, and another zero could have counted. Its energy hasn't been tested against measurement."], "values": {"unscreened_plasma_energy_of_free_electrons_eV": 2.91, "least_unscreened_plasma_energy_over_polarisations_eV": 2.28, "polarisation_of_plasmon_and_onset": "along a", "lowest_plasmon_eV": 15.4, "interband_onset_eV": null, "reflectance_percent": {"450 nm": 48, "550 nm": 49, "633 nm": 46, "650 nm": 45}, "permittivity_at_633_nm": {"ε1": 9.5, "ε2": 18}, "dip_in_reflectance": {"wavelength_nm": 660, "reflectance_percent": 45}, "interband_ε2": {"0.5 eV": 30, "0.75 eV": 21, "1 eV": 15, "1.25 eV": 20, "1.5 eV": 22, "2 eV": 18, "3 eV": 14, "5 eV": 7.2}, "colour_CIELAB": {"L*": 75, "a*": -2, "b*": 0, "C*": 2}, "sunlight_absorbed_by_an_opaque_piece_percent": 50, "daylight_through_a_10_nm_film_percent": 23, "width_of_hyperbolic_range_eV": 0.0, "absorption_of_a_small_sphere_in_water_um2_per_um3": {"400 to 700 nm": 13, "700 to 1350 nm": 5.1}, "mean_interband_ε2_from_800_to_2500_nm": 21}, "structure": {"cell": {"a": 4.02, "b": 7.146, "c": 13.491}, "sites": [["Ca", "2a", 0, 0, 0], ["Sc", "4j", 0.5, 0, 0.3771], ["Pd", "8l", 0, 0.2986, 0.3251], ["Ge", "4h", 0, 0.1756, 0.5], ["Ge", "4i", 0, 0, 0.225]], "relaxed_in": "r²SCAN", "starting_structure": "a calculated one, made by putting other elements into a structure from the Materials Project or the Crystallography Open Database and relaxing it with the learned potential PET-OMat"}, "ground_state": {"method": "r²SCAN", "program": "dft", "energy_above_hull_meV_per_atom": 0, "magnetic_order": "none"}, "notes_on_the_results": {"notes": ["The free electrons' plasma energy is 2.91 eV (3.8 along a, 2.3 along b and 2.5 along c). The plasmon is given for light polarised along a, where the crystal conducts best. That polarisation's ε₁ first rises through zero at 0.91 eV, but with an ε₂ of 16 that is too damped to count as a plasmon. The lowest zero that is sharp, or has little loss, is the plasmon at 15.40 eV.", "Up to 8 eV, the mean ε₂ of the transitions between bands has a local peak of 23 at 1.4 eV. For light polarised along a, the ε₂ of the transitions between bands is already over 1 at 0.3 eV, the lowest energy that is looked at, so no onset is given. A clear window, in which it stays under 1 just above the plasmon, is looked for only where the plasmon lies under 5 eV.", "At 633 nm, depending on the polarisation, it reflects 42% along a, 47% along b and 50% along c, a contrast of 8 points.", "The absorption of a small sphere of it in water has no strong, clear peak between 0.5 and 5 eV, but rises to 68 μm² per μm³ by 5 eV. The sphere's plasmon needs ε₁ near −3.5 and a small ε₂.", "From 2.85 eV to 3.59 eV, ε₁ is negative for one polarisation and positive for another, and that is the widest of several such stretches. But to count as hyperbolic it has to be larger in size than ε₂ in both, and no such range is 0.05 eV wide. Within that stretch it comes nearest at 3.21 eV, where ε is 1.1 + 11i along a, −1.3 + 14i along b and 1.5 + 15i along c."]}, "run_times": {"this_property": ["r²SCAN single point with independent-particle optics (11 atoms, 288 k-points, 144-point k-mesh for the optics, 174 bands, k·p interpolation between the k-points): 2.3 min on 4 vCPUs (AMD EPYC)."]}}